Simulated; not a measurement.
{"material": "amorphous SiO₂/largely crystalline HfO₂ with an oxide layer of 50% Sc and 50% Tc", "family": "dipole layers between amorphous silica and largely crystalline hafnia", "design": {"dopant": "Sc", "codopant": "Tc", "share": 50}, "added_cations_1e14_per_cm2": {"Sc": 3.63, "Tc": 3.63}, "method": "Learned potentials made this structure. NEP89 quenched the two films, and PET-MAD relaxed them, and then, with every mass set to 25 u, melted the middle of the stack at 5000 K, held it at 3200 K for 4.5 ps, cooled it to 1400 K in 9 ps and then to 100 K, and relaxed it. r²SCAN at 500 eV (PAW, Γ point, dipole correction) then relaxed it for up to 12 steps, towards 0.12 eV/Å. Atoms tagged 0 stayed where the potentials put them, and those tagged 2 moved as one body. The undoped stacks' and crystalline oxides' values were calculated beforehand in the DFT code, with the same PAW files. A threshold shift is the vacuum step of a blank, which is the same stack with a layer of HfO₂, less this stack's. In trials with Tc alone, no chain of bonds joined the silica to the hafnia in 8 of 11 cells. The shift of such a cell is that of two separate faces with the oxide between them, and not of a bonded gate stack.", "check_against_measurements": "This method missed its check: for six elements, differences between mean shifts were 0.32 V off, where 0.25 was allowed and predicting no change gives 0.44. That supports a large change's direction, and not its size. The other quantities are unchecked. Measured with Sc alone, in other stacks: −0.05 V for a whole film of its oxide, with fixed charge taken out (Adachi et al., ECS Transactions 11(4), 157, 2007). No measured shift was compared for Tc.", "limits": "There is no silicon channel, gate metal or fixed charge, and the layer was put at the interface by hand. The potentials have no explicit long-range electrostatics. PET-MAD's energies favour large dipoles more than r²SCAN's do, so it probably exaggerates differences between layers. The slab's free faces can set its gap. The melt's height is fixed by an assumed volume for each oxide, which the added thickness mostly repeats.", "note": "This is one small glass. Its step scatters from glass to glass by 0.6 to 1.2 V, depending on the layer, so only the mean of many is a prediction. A state's shares are as the DFT code divides it among the atoms, and another division would give other shares.", "zero_of_the_shifts": "The blank only adds HfO₂ to HfO₂, which should shift nothing, yet its vacuum step lies 0.26 ± 0.05 V from that of the stack with no layer, for an unknown cause. So the zero of these shifts is unsure by about that much, and those from the blank were mostly more negative than the measured ones. This layer's mean shift is negative from the blank and positive from the stack with no layer, so the calculation doesn't show which way it moves a threshold.", "threshold_shift_of_all_cells_V": {"mean": -0.241, "standard_error": 0.084, "cells": 105, "mean_from_the_stack_with_no_layer": 0.039}, "r2SCAN": {"vacuum_step_hafnia_less_silica_eV": -0.186, "slab_gap_eV": 0.426, "highest_filled_state_shares": {"Si": 0.0, "O": 0.95, "Hf": 0.05, "Tc": 0.0, "Sc": 0.0}, "lowest_empty_state_shares": {"Si": 0.01, "O": 0.46, "Hf": 0.0, "Tc": 0.51, "Sc": 0.01}, "threshold_shift_V": -1.679, "largest_force_left_eV_per_angstrom": 0.093, "dopants": {"Sc": {"effective_coordination_number": 5.33, "oxygen_bond_angstrom": 2.082, "share_of_its_oxygens_on_Si": 0.17, "share_of_its_oxygens_on_Hf": 0.83}, "Tc": {"effective_coordination_number": 4.38, "oxygen_bond_angstrom": 1.769, "share_of_its_oxygens_on_Si": 0.15, "share_of_its_oxygens_on_Hf": 0.55}}, "Si_O_Si_bridges": 44, "oxygens_on_one_Si": 8, "O_O_bonds": 0}, "structure_from_the_learned_potentials": {"cell_angstrom": [10.5, 10.5, 31.0], "elements": "Si O O O O Si O Si O O O O O O O O Si O O O O Si Si O Si Si Si Si O O O O O O O O O Si O O O Si Si O O O Si O Si Si Si Si O O Si O O O O O O O Si Si O O Si Si O Si O O O O O O O Hf O O O O O O Hf Hf Hf Hf Hf Hf Hf O O Hf Hf Hf Hf Hf Hf Hf Hf Hf Hf O O O O O Hf O O O Hf O O Hf O O O O O O O O O O O O O Hf O O Hf O O O O O Hf O O O O O O O Tc Sc O O O O O O Sc O Tc O O Sc Tc O O O O O Tc Sc O O O O", "tags": "0000011001100101111111111000100010000001101111100111010010010100111111102211121211121211122221211111122122122111212211122212221222112222111221121111111111111111111111111111", "positions_angstrom": [[9.438, 1.567, 7.597], [3.667, 6.087, 7.756], [10.252, 8.343, 5.976], [7.912, 2.169, 7.75], [0.241, 3.894, 8.878], [9.952, 9.334, 11.967], [6.352, 9.615, 13.968], [0.986, 3.529, 7.504], [6.335, 0.138, 7.511], [6.898, 5.517, 11.612], [6.203, 0.43, 11.679], [3.45, 8.221, 9.279], [4.907, 9.695, 5.619], [0.146, 4.348, 13.737], [9.073, 8.654, 8.476], [3.246, 5.149, 17.743], [9.259, 3.986, 14.486], [8.029, 1.075, 13.555], [0.487, 5.312, 11.206], [1.528, 2.197, 10.813], [0.497, 8.958, 13.129], [6.332, 6.903, 11.06], [7.215, 10.387, 12.818], [8.163, 4.01, 13.315], [10.029, 4.877, 9.964], [6.342, 1.71, 7.866], [2.511, 9.424, 8.689], [1.383, 8.343, 6.18], [8.376, 9.352, 12.374], [2.467, 2.821, 7.627], [5.47, 8.047, 7.56], [5.261, 2.635, 7.05], [3.954, 10.133, 16.162], [9.355, 0.16, 6.816], [1.267, 4.969, 6.83], [10.402, 2.577, 6.741], [9.43, 6.233, 9.216], [3.481, 10.419, 6.031], [10.253, 1.352, 8.991], [1.798, 10.305, 9.807], [5.285, 6.582, 9.852], [2.72, 5.62, 6.51], [2.671, 2.539, 11.923], [6.616, 2.959, 11.602], [5.865, 1.783, 9.408], [7.142, 6.382, 14.243], [1.16, 5.066, 12.674], [7.583, 8.795, 6.231], [6.082, 9.27, 6.696], [5.677, 1.83, 10.997], [0.756, 7.676, 14.118], [9.005, 7.69, 9.734], [2.229, 6.995, 5.746], [10.3, 0.308, 11.403], [9.071, 9.065, 6.887], [2.196, 9.582, 5.461], [1.589, 6.5, 13.326], [1.453, 8.596, 7.786], [3.56, 4.339, 5.843], [7.512, 7.736, 10.339], [3.37, 10.364, 7.671], [10.077, 8.204, 10.82], [4.518, 7.212, 8.568], [3.714, 2.834, 6.53], [0.089, 9.022, 19.784], [8.825, 4.026, 10.659], [8.586, 1.102, 15.073], [7.668, 4.129, 11.792], [2.438, 4.08, 12.393], [0.707, 0.933, 10.226], [4.14, 2.214, 11.324], [3.457, 1.497, 5.6], [0.287, 9.755, 23.513], [3.791, 1.981, 23.721], [3.44, 3.172, 19.819], [9.657, 0.502, 21.528], [5.325, 8.531, 21.598], [7.29, 0.508, 25.101], [3.29, 6.141, 21.066], [7.286, 9.754, 23.514], [2.529, 8.181, 18.974], [1.675, 0.578, 15.395], [2.286, 4.291, 15.323], [5.538, 6.915, 25.532], [9.242, 7.258, 20.058], [3.789, 0.507, 25.1], [7.928, 9.758, 17.391], [6.435, 6.575, 19.078], [4.764, 3.82, 18.308], [2.038, 8.346, 23.997], [9.039, 3.099, 24.017], [9.036, 4.473, 25.486], [2.039, 1.658, 25.537], [6.068, 9.779, 20.178], [5.538, 8.345, 23.997], [8.765, 1.77, 19.998], [2.149, 1.746, 19.12], [3.463, 8.021, 20.753], [0.631, 9.653, 16.614], [3.875, 4.322, 21.438], [3.757, 9.424, 18.096], [7.287, 5.765, 25.111], [3.788, 5.766, 25.111], [5.468, 4.918, 19.966], [9.037, 6.914, 25.532], [5.537, 9.72, 25.464], [8.982, 3.276, 21.825], [2.036, 4.473, 25.486], [5.539, 3.097, 24.018], [1.474, 8.298, 15.463], [8.983, 0.643, 18.396], [2.066, 3.468, 21.933], [0.288, 5.764, 25.11], [4.994, 7.952, 19.036], [3.786, 4.505, 23.532], [0.289, 0.508, 25.1], [9.413, 8.341, 21.784], [8.351, 6.212, 18.232], [10.497, 5.774, 20.431], [0.287, 4.506, 23.53], [5.538, 4.473, 25.485], [7.288, 4.507, 23.531], [1.811, 8.579, 21.857], [0.288, 1.983, 23.721], [9.041, 9.718, 25.465], [2.037, 6.914, 25.53], [5.951, 10.199, 18.002], [3.788, 7.229, 23.715], [0.287, 7.228, 23.713], [9.038, 8.344, 23.997], [7.582, 8.569, 19.265], [7.089, 0.883, 20.576], [2.04, 3.097, 24.017], [9.039, 1.657, 25.539], [7.288, 7.228, 23.714], [7.29, 1.983, 23.722], [0.36, 2.558, 19.943], [5.573, 3.362, 21.946], [0.271, 4.078, 21.346], [5.541, 1.658, 25.539], [2.039, 9.72, 25.465], [0.594, 5.797, 16.943], [3.466, 9.619, 13.595], [3.783, 9.754, 23.512], [7.324, 0.814, 16.057], [6.034, 5.36, 17.527], [1.807, 4.605, 16.894], [8.894, 6.887, 16.234], [1.583, 0.417, 20.754], [6.267, 2.861, 17.403], [2.464, 1.552, 13.187], [9.534, 10.406, 15.638], [3.79, 2.074, 17.673], [5.787, 7.669, 12.406], [7.759, 4.24, 17.532], [7.269, 8.221, 15.972], [3.204, 0.472, 14.534], [9.832, 7.113, 14.564], [9.643, 8.479, 17.361], [5.369, 1.212, 16.626], [0.353, 9.754, 21.333], [4.743, 7.429, 15.027], [1.253, 3.125, 17.631], [8.773, 4.818, 15.809], [9.361, 2.506, 15.188], [1.854, 0.055, 17.982], [6.201, 7.776, 14.31], [7.209, 4.328, 21.343], [4.076, 10.343, 19.83], [4.585, 1.58, 14.703], [8.011, 3.539, 19.432], [7.615, 6.262, 20.766]]}, "structure_after_r2SCAN": {"cell_angstrom": [10.5, 10.5, 31.0], "elements": "Si O O O O Si O Si O O O O O O O O Si O O O O Si Si O Si Si Si Si O O O O O O O O O Si O O O Si Si O O O Si O Si Si Si Si O O Si O O O O O O O Si Si O O Si Si O Si O O O O O O O Hf O O O O O O Hf Hf Hf Hf Hf Hf Hf O O Hf Hf Hf Hf Hf Hf Hf Hf Hf Hf O O O O O Hf O O O Hf O O Hf O O O O O O O O O O O O O Hf O O Hf O O O O O Hf O O O O O O O Tc Sc O O O O O O Sc O Tc O O Sc Tc O O O O O Tc Sc O O O O", "tags": "0000011001100101111111111000100010000001101111100111010010010100111111102211121211121211122221211111122122122111212211122212221222112222111221121111111111111111111111111111", "positions_angstrom": [[9.438, 1.567, 7.597], [3.667, 6.087, 7.756], [10.252, 8.343, 5.976], [7.912, 2.169, 7.75], [0.241, 3.894, 8.878], [9.964, 9.333, 11.936], [6.323, 9.607, 13.877], [0.986, 3.529, 7.504], [6.335, 0.138, 7.511], [6.956, 5.533, 11.579], [6.236, 0.422, 11.606], [3.45, 8.221, 9.279], [4.907, 9.695, 5.619], [0.257, 4.322, 13.678], [9.073, 8.654, 8.476], [3.285, 5.126, 17.541], [9.348, 3.938, 14.358], [8.064, 1.074, 13.442], [0.445, 5.317, 11.187], [1.517, 2.211, 10.767], [0.559, 8.981, 13.052], [6.347, 6.892, 11.016], [7.232, 10.374, 12.753], [8.256, 3.957, 13.197], [10.01, 4.87, 9.941], [6.342, 1.71, 7.866], [2.511, 9.424, 8.689], [1.383, 8.343, 6.18], [8.391, 9.313, 12.363], [2.467, 2.821, 7.627], [5.47, 8.047, 7.56], [5.261, 2.635, 7.05], [3.982, 10.134, 15.942], [9.355, 0.16, 6.816], [1.267, 4.969, 6.83], [10.402, 2.577, 6.741], [9.43, 6.233, 9.216], [3.481, 10.419, 6.031], [10.253, 1.352, 8.991], [1.797, 10.301, 9.81], [5.289, 6.554, 9.832], [2.72, 5.62, 6.51], [2.667, 2.571, 11.856], [6.555, 2.991, 11.58], [5.854, 1.793, 9.392], [7.022, 6.295, 14.142], [1.218, 5.086, 12.599], [7.583, 8.795, 6.231], [6.082, 9.27, 6.696], [5.667, 1.822, 10.975], [0.779, 7.678, 14.017], [9.006, 7.687, 9.724], [2.229, 6.995, 5.746], [10.273, 0.318, 11.378], [9.071, 9.065, 6.887], [2.196, 9.582, 5.461], [1.653, 6.512, 13.256], [1.453, 8.596, 7.786], [3.56, 4.339, 5.843], [7.506, 7.752, 10.303], [3.37, 10.364, 7.671], [10.085, 8.198, 10.799], [4.518, 7.212, 8.568], [3.714, 2.834, 6.53], [0.187, 8.98, 19.538], [8.793, 3.986, 10.562], [8.664, 1.074, 14.943], [7.669, 4.11, 11.718], [2.503, 4.141, 12.241], [0.705, 0.932, 10.217], [4.122, 2.149, 11.3], [3.457, 1.497, 5.6], [0.376, 9.689, 23.218], [3.88, 1.915, 23.426], [3.583, 3.087, 19.577], [9.702, 0.449, 21.244], [5.399, 8.44, 21.33], [7.379, 0.443, 24.807], [3.33, 6.06, 20.768], [7.375, 9.689, 23.22], [2.59, 8.119, 18.716], [1.673, 0.539, 15.283], [2.507, 4.147, 15.097], [5.627, 6.85, 25.238], [9.345, 7.23, 19.749], [3.878, 0.441, 24.805], [7.969, 9.74, 17.246], [6.491, 6.564, 18.873], [4.84, 3.8, 18.064], [2.127, 8.28, 23.702], [9.128, 3.033, 23.722], [9.126, 4.407, 25.191], [2.129, 1.593, 25.242], [6.087, 9.764, 19.962], [5.628, 8.28, 23.702], [8.873, 1.72, 19.763], [2.247, 1.701, 18.96], [3.519, 7.934, 20.5], [0.632, 9.642, 16.542], [3.971, 4.264, 21.176], [3.807, 9.395, 17.872], [7.377, 5.7, 24.817], [3.877, 5.7, 24.816], [5.549, 4.907, 19.737], [9.127, 6.849, 25.237], [5.626, 9.654, 25.169], [9.084, 3.222, 21.536], [2.125, 4.407, 25.191], [5.628, 3.032, 23.723], [1.447, 8.27, 15.395], [9.16, 0.568, 18.151], [2.152, 3.406, 21.633], [0.377, 5.699, 24.815], [5.05, 7.948, 18.808], [3.875, 4.44, 23.237], [0.378, 0.443, 24.805], [9.516, 8.285, 21.518], [8.399, 6.18, 17.998], [10.573, 5.737, 20.127], [0.376, 4.441, 23.236], [5.627, 4.408, 25.191], [7.378, 4.442, 23.236], [1.887, 8.492, 21.581], [0.378, 1.918, 23.427], [9.13, 9.652, 25.17], [2.126, 6.849, 25.236], [5.978, 10.178, 17.772], [3.878, 7.163, 23.42], [0.376, 7.163, 23.419], [9.128, 8.279, 23.702], [7.618, 8.561, 19.044], [7.172, 0.85, 20.252], [2.129, 3.032, 23.722], [9.128, 1.592, 25.244], [7.377, 7.163, 23.419], [7.379, 1.918, 23.428], [0.463, 2.52, 19.683], [5.675, 3.298, 21.653], [0.364, 4.058, 21.078], [5.63, 1.592, 25.244], [2.128, 9.654, 25.17], [0.7, 5.693, 16.557], [3.391, 9.678, 13.392], [3.873, 9.688, 23.217], [7.4, 0.803, 15.917], [6.081, 5.353, 17.309], [1.924, 4.513, 16.622], [8.94, 6.854, 16.035], [1.651, 0.368, 20.563], [6.332, 2.846, 17.165], [2.381, 1.662, 13.16], [9.582, 10.336, 15.451], [3.852, 2.083, 17.394], [5.774, 7.664, 12.346], [7.809, 4.219, 17.332], [7.303, 8.197, 15.788], [3.185, 0.494, 14.395], [9.82, 7.107, 14.334], [9.65, 8.403, 17.209], [5.421, 1.206, 16.395], [0.425, 9.699, 21.118], [4.726, 7.466, 14.96], [1.334, 3.073, 17.39], [8.824, 4.798, 15.634], [9.462, 2.465, 15.067], [1.942, 0.042, 17.81], [6.195, 7.757, 14.236], [7.304, 4.298, 21.08], [4.111, 10.337, 19.598], [4.609, 1.559, 14.48], [8.101, 3.484, 19.178], [7.725, 6.235, 20.501]]}, "run_times": ["melt and quench of 2 cells with the learned potential PET-MAD, 64 runs (172 atoms): 2,296 to 7,483 s each on 4 vCPUs (AMD EPYC, Intel Xeon).", "r²SCAN relaxation, 128 runs (172 atoms): 174 to 1,281 s each on 16 vCPUs (AMD EPYC, Intel Xeon).", "HSE06 single point, 4 runs (172 atoms): 741 to 2,002 s each on 16 vCPUs (AMD EPYC, Intel Xeon)."]}